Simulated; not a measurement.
{"formula": "KMgAsI6", "space_group": "P312", "property": "electric field gradients and quadrupole couplings", "method": {"name": "r²SCAN+rVV10", "program": "dft", "known_error": "In our tests on 74 crystals, 83 quadrupole couplings of various elements lay typically 10% from the measured ones, and within 25% four times in five, though small ones can be far off."}, "notes": ["The gradients are for atoms at rest. Vzz is the tensor's principal value of largest size. A coupling is the size of eQVzz/h, for the isotope's tabulated quadrupole moment Q (Stone, IAEA, INDC(NDS)-0833, 2021).", "Spin–orbit coupling is left out, which can move the gradients at and beside I. In our tests it moved some heavy elements' by next to nothing, and Bi's in Bi₂Se₃ by over half.", "The remaining notes are on the crystal's structure and ground state.", "The gap of a halide in r²SCAN+rVV10 is typically 25 to 35% too narrow, by our tests.", "With spin–orbit coupling a gap in r²SCAN+rVV10 is usually too narrow, so it needn't be nearer the real one than the gap without."], "values": {"sites": {"K": {"Vzz_1e21_V_per_m2": -0.58, "asymmetry": 0.0, "isotope": "39K", "quadrupole_coupling_size_MHz": 0.845, "highest_NQR_line_MHz": 0.422}, "Mg": {"Vzz_1e21_V_per_m2": 0.012, "asymmetry": 0.0, "isotope": "25Mg", "quadrupole_coupling_size_MHz": 0.057, "highest_NQR_line_MHz": 0.017}, "As": {"Vzz_1e21_V_per_m2": 0.008, "asymmetry": 0.0, "isotope": "75As", "quadrupole_coupling_size_MHz": 0.058, "highest_NQR_line_MHz": 0.029}, "I": {"Vzz_1e21_V_per_m2": 41.6, "asymmetry": 0.66, "Vzz_axis": "towards a neighbouring As", "isotope": "127I", "quadrupole_coupling_size_MHz": 693, "highest_NQR_line_MHz": 194}}}, "structure": {"cell": {"a": 7.435, "c": 7.468}, "sites": [["K", "1a", 0, 0, 0], ["Mg", "1d", "1/3", "2/3", 0.5], ["As", "1f", "2/3", "1/3", 0.5], ["I", "6l", 0.3698, 0.003, 0.7236]], "relaxed_in": "r²SCAN+rVV10", "starting_structure": "a calculated one from the Alexandria database"}, "ground_state": {"method": "r²SCAN+rVV10", "program": "dft", "energy_above_hull_meV_per_atom": 41, "magnetic_order": "none"}, "notes_on_the_results": {"notes": ["By Löwdin's projections, I's p orbital along the axis of Vzz holds 1.58 electrons, and the two across it 1.92 each on average. These counts move charge from anions to cations, so they compare only between sites with like neighbours, and to about 0.03 electron. In our tests such counts followed large changes of a gradient, but not always those of about 10%."]}, "run_times": {"this_property": ["r²SCAN+rVV10 single point with electric field gradients (9 atoms, 5×5×5 k-mesh): 30 s on 4 vCPUs (Intel Xeon).", "r²SCAN+rVV10 single point (9 atoms, 5×5×5 k-mesh): 50 s on 4 vCPUs (Intel Xeon).", "Together these used 5.3 vCPU-minutes."]}}